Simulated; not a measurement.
{"formula": "NiPd3Si4", "space_group": "P2_1/m", "property": "lattice thermal conductivity", "of": {"temperature_K": 600}, "method": {"name": "the phonons' Boltzmann equation with three-phonon, four-phonon and isotope scattering but none by electrons, and wave-like tunnelling between branches, on forces from r²SCAN", "program": "The DFT code, phono3py 4.13 and FourPhonon 1.3, with our own scripts for the force constants", "known_error": "In our test on six metals, against the lattice's part in published calculations that have the electrons' scattering, three came within 15% and three were about 2 to 4 times too high, and four carbides and nitrides that we checked for their high values were 4 to 9 times too high."}, "notes": ["The conductivity is the ordered model's. Scattering by disorder is left out, so the disordered alloy's may be several times lower, above all where it mixes unlike masses.", "The conductivity is a mean over directions, for the perfect lattice as it is at 0 K, whether or not that survives to this temperature.", "The force constants were fitted to the forces in 86 randomly displaced supercells, without the long-range forces of Born charges, which need a gap.", "In r²SCAN the crystal has no gap, or one of under 0.1 eV. Heat that electrons carry, which is most of a good metal's, is left out, and so is their scattering of phonons. In our test, InAs, InSb and black phosphorus, whose calculated gaps are under 0.1 eV, came within 13% of their measured conductivities. Cu, TiC and θ-TaN came within 15% of the lattice's part in published calculations that have that scattering, but W was 4 times as high. Al was about 2 to 3.5 times as high as published even without it. TiN, HfN, TaC and NbC, which were checked for their high values, were 4 to 9 times as high as published lattice parts.", "The strongest bonds set the cubic forces' share, which says little of a loosely held atom.", "The carriers' medians are weighted by the heat that each mode carries, and that of the free path needn't be the product of the other two. These medians follow whichever modes still carry the heat, so more scattering can raise them.", "Branches are counted from the lowest at each wavevector.", "The phonons' mesh has 351 wavevectors, and a listed mode's share of the heat is that of all its equivalent wavevectors together. The modes nearest Γ also stand for the longer waves that the mesh misses, so their shares, and those of the lowest frequencies, depend on the mesh.", "Tunnelling between branches is in the conductivity, and is left out of the shares of the heat and of the medians. Tunnelling isn't calculated again for any figure in grains, with one isotope or without four-phonon scattering.", "The grains' walls are taken to scatter every phonon.", "The heat capacity and the diffusivity too are the vibrations' alone.", "The supercells' electrons are smeared by 0.2 eV, which weakens any anomaly that comes from the Fermi surface.", "Wavevectors q are in the reciprocal axes of the conventional cell."], "structure": {"cell": {"a": 5.471, "b": 3.431, "c": 12.009, "beta": 90.19}, "sites": [["Ni", "2e", 0.0029, 0.25, 0.1501], ["Pd", "2e", 0.0065, 0.25, 0.6601], ["Pd", "2e", 0.501, 0.25, 0.0936], ["Pd", "2e", 0.5048, 0.25, 0.5995], ["Si", "2e", 0.1565, 0.25, 0.9619], ["Si", "2e", 0.1767, 0.25, 0.463], ["Si", "2e", 0.6821, 0.25, 0.2787], ["Si", "2e", 0.6971, 0.25, 0.7975]], "relaxed_in": "r²SCAN", "starting_structure": "an ordered model of a disordered alloy, made by putting other elements into a structure from the Materials Project or the Crystallography Open Database and relaxing it with the learned potential PET-OMat"}, "values": {"conductivity_W_per_m_K": 2.4, "conductivity_by_axis_W_per_m_K": {"a": 2.7, "b": 2.3, "c": 2.3}, "isotopically_pure_conductivity_W_per_m_K": 2.4, "conductivity_in_100_nm_grains_W_per_m_K": 1.9, "lattice_thermal_diffusivity_mm2_per_s": 0.85, "isochoric_heat_capacity_MJ_per_m3_K": 2.86, "heat_carriers": {"median_free_path_nm": 18, "median_speed_km_per_s": 2.9, "median_lifetime_ps": 5.5, "percent_of_heat_capacity_that_carries_half_the_heat": 0.56}, "frequency_below_which_heat_is_carried_cm-1": {"50%": 59, "90%": 138}, "percent_of_heat_by_frequency_cm-1": {"0 to 40": 24, "40 to 60": 28, "60 to 80": 20, "80 to 100": 11, "100 to 120": 4, "120 to 140": 2, "140 to 160": 2, "160 to 180": 2, "180 to 200": 2, "over 200": 4}, "percent_of_heat_by_branch": {"1": 23, "2": 19, "3": 25, "4": 6, "5": 9, "6": 3, "7 to 48": 16}, "modes_that_carry_the_most_heat": [{"branch": 3, "at": "q = (1/9, 0, 0)", "equivalent_wavevectors": 2, "frequency_cm-1": 40, "speed_km_per_s": 5.8, "lifetime_ps": 24, "percent_of_heat": 5.9}, {"branch": 3, "at": "q = (0, 1/13, 0)", "equivalent_wavevectors": 2, "frequency_cm-1": 38, "speed_km_per_s": 4.9, "lifetime_ps": 23, "percent_of_heat": 4.7}, {"branch": 3, "at": "q = (0, 0, 1/3)", "equivalent_wavevectors": 2, "frequency_cm-1": 53, "speed_km_per_s": 5.5, "lifetime_ps": 11, "percent_of_heat": 4.2}, {"branch": 3, "at": "q = (1/9, 1/13, 0)", "equivalent_wavevectors": 4, "frequency_cm-1": 59, "speed_km_per_s": 5.3, "lifetime_ps": 7.1, "percent_of_heat": 2.9}, {"branch": 5, "at": "q = (1/9, 0, −1/3)", "equivalent_wavevectors": 2, "frequency_cm-1": 69, "speed_km_per_s": 5.4, "lifetime_ps": 8.3, "percent_of_heat": 2.1}, {"branch": 1, "at": "q = (0, 1/13, 1/3)", "equivalent_wavevectors": 4, "frequency_cm-1": 28, "speed_km_per_s": 2.5, "lifetime_ps": 17, "percent_of_heat": 1.9}, {"branch": 5, "at": "q = (1/9, 1/13, −1/3)", "equivalent_wavevectors": 4, "frequency_cm-1": 81, "speed_km_per_s": 4.8, "lifetime_ps": 5.1, "percent_of_heat": 1.8}, {"branch": 2, "at": "q = (1/9, 0, 0)", "equivalent_wavevectors": 2, "frequency_cm-1": 26, "speed_km_per_s": 3.8, "lifetime_ps": 16, "percent_of_heat": 1.7}], "heat_capacity_weighted_anharmonic_linewidth_percent_of_frequency": 3.7, "cubic_forces_at_classical_thermal_displacements_percent_of_harmonic": 27, "four_phonon_percent_of_heat_carrying_phonons_scattering": 10, "tunnelling_percent_of_conductivity": 13}, "ground_state": {"method": "r²SCAN", "program": "dft", "energy_above_hull_meV_per_atom": 37, "magnetic_order": "none"}, "notes_on_the_results": {"notes": ["The conductivity would be 10% higher without four-phonon scattering, and unchanged in the relaxation-time approximation.", "Our own correction for the longest sound waves, which phono3py's mesh samples poorly, gives 15% of the conductivity.", "A separate calculation of its harmonic spectrum, by frozen waves, found no imaginary mode at its own wavevectors."]}, "run_times": {"this_property": ["Drawing of randomly displaced supercells: 1 s on 4 vCPUs (AMD EPYC).", "r²SCAN single point, 90 runs: from 18 s (48 atoms, 24 k-points) to 97 s (80 atoms, 36 k-points) on 16 vCPUs, summing to 65 min.", "phono3py and FourPhonon, phonon Boltzmann transport with three-phonon scattering and randomly sampled four-phonon processes, after a fit of force constants to given forces (16 atoms, 351 three-phonon q-points): 3.9 min on 16 vCPUs (Intel Xeon).", "Together these used 18 vCPU-hours."]}}